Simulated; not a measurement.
{"formula": "Cd2Pt3O8", "space_group": "R-3m", "property": "relaxed structure and formation energy", "method": {"name": "r²SCAN", "program": "our DFT code", "known_error": "On oxides and halides in our tests, it missed measured formation enthalpies by 0.07 eV per atom and volumes by 1% on average. Its competing phases and elements may have used any of our builds. Put on one zero, their energies agreed within 0.13 meV per atom in nine of ten, but about one magnetic run in fifty ended in another state."}, "notes": ["A learned potential took the relaxation's first steps, and DFT finished it. No distortion of lower symmetry was looked for, except any that an order of spins or orbitals brings, so the crystal may be unstable against one.", "The values with spin–orbit coupling rest on a further run, with no atom moved. All the others leave it out. In our tests on six compounds, our DFT code and VASP differed by 0.01 eV per atom on average in the coupling's effect on the formation energy.", "The hull is built from a list of measured and predicted phases of these elements, in the same method. Most of those were relaxed by a learned potential and then loosely by DFT, which in a few left the potential's cell as it was.", "In our tests the cohesive energies of 22 transition metals missed by 0.4 eV per atom on average, and a compound carries its elements' errors in proportion.", "A label such as O1 counts that element's sites, in the structure's order.", "The formation energy is relative to hcp Cd, fcc Pt and O₂ molecules.", "The gap of an oxide of Zn, Cd, In or tetravalent Sn in r²SCAN is often half the real one."], "values": {"formation_energy_eV_per_atom": -0.889, "energy_above_hull_meV_per_atom": 0, "cohesive_energy_eV_per_atom": 4.11, "band_gap_eV": 1.96, "gap_is_direct": false, "least_direct_gap_eV": 1.99, "density_g_per_cm3": 9.29, "volume_Å3_per_atom": 12.9, "magnetic_order": "none", "formation_energy_with_spin_orbit_eV_per_atom": -0.909, "band_gap_with_spin_orbit_eV": 1.99, "least_direct_gap_with_spin_orbit_eV": 2.02, "dimensions_of_bonding": 3, "is_polar": false, "nearest_neighbours_Å": {"Pt–O": 2.02, "Cd–O": 2.25}, "neighbours": {"Cd": "6 O (3 at 2.25 and 3 at 2.39 Å) [distorted CdO₆ trigonal prism]", "Pt": "6 O (4 at 2.02 and 2 at 2.03 Å) [PtO₆ octahedron, angles 80 to 100°]", "O1": "3 Pt at 2.03 Å", "O2": "2 Pt at 2.02 Å (100° apart) and 2 Cd at 2.25 and 2.39 Å"}, "shortest_distances_of_other_pairs_Å": {"Pt–Pt": 3.09, "Cd–Pt": 3.41, "Cd–Cd": 3.64}, "lowest_mixture_of_other_formulas": [{"formula": "Cd2Pt2O7", "space_group": "Fd-3m", "share_of_atoms": 0.483, "formation_energy_eV_per_atom": -0.861, "structure_is_from": "Alexandria"}, {"formula": "CdPt3O6", "space_group": "Cmmm", "share_of_atoms": 0.44, "formation_energy_eV_per_atom": -0.839, "structure_is_from": "the Materials Project"}, {"formula": "Cd2PtO4", "space_group": "Pbam", "share_of_atoms": 0.077, "formation_energy_eV_per_atom": -1.059, "structure_is_from": "OQMD"}], "energy_above_that_mixture_meV_per_atom": -23}, "structure": {"cell": {"a": 6.175, "c": 15.235}, "sites": [["Cd", "6c", 0, 0, 0.3571], ["Pt", "9d", 0.5, 0, 0.5], ["O", "6c", 0, 0, 0.1034], ["O", "18h", 0.1481, 0.8519, 0.2394]], "relaxed_in": "r²SCAN", "before_relaxation": {"source": "a guess, made by putting other elements into another crystal's structure, and relaxing or resizing it with learned potentials", "space_group": "R-3m", "cell": {"a": 6.162, "c": 15.268}, "sites": [["Cd", "6c", 0, 0, 0.3568], ["Pt", "9d", 0.5, 0, 0.5], ["O", "6c", 0, 0, 0.1027], ["O", "18h", 0.148, 0.852, 0.2396]]}}, "notes_on_the_results": {"notes": ["Through its 6 O, Cd shares edges with 3 Cd and 3 Pt, and corners with 6 Pt. Through its 6 O, Pt shares edges with 2 Cd and 4 Pt, and corners with 4 Cd.", "Another structure of this formula, one from Alexandria in space group C2/m, lies 27 meV per atom above the crystal.", "The relaxed crystal is itself among the listed phases, one built by analogy with a form of Ca₂Pt₃O₈.", "No moments survive from a start with parallel spins.", "The band gap is indirect, from the zone-boundary point k = (0.5, 0, 0.5) to a point near k = (0, 0.38, 0.08). At their nearest, the two edges' k-points lie 0.28 Å⁻¹ apart. The least direct gap lies at a point near k = (0.39, 0, 0.02). Here k is in the reciprocal axes of the conventional cell."]}, "run_times": {"relaxation_and_ground_state": ["The learned potential PET-MAD, first guess at the structure, which DFT may not use (13 atoms): 12 s on 4 vCPUs (Intel Xeon).", "Our DFT code, r²SCAN single point, 3 runs (13 atoms): from 6 s (50 k-points) to 9 s (6×6×6 k-mesh) on 4 vCPUs (AMD EPYC), summing to 22 s.", "Our DFT code, r²SCAN relaxation (13 atoms, 4×4×4 k-mesh, 5 steps): 9 s on 4 vCPUs (AMD EPYC).", "Our DFT code, r²SCAN single point with band energies, 2 runs (13 atoms, 4×4×4 k-mesh): 10 s (bands at 28 k-points) and 12 s (bands at 61 k-points) on 4 vCPUs (AMD EPYC).", "Our DFT code, r²SCAN+SOC single point with band energies (13 atoms, 50 k-points, bands at 12 k-points): 8 s on 16 vCPUs (AMD EPYC).", "Together these used 6.5 vCPU-minutes."]}}